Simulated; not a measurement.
{"formula": "Cu3Si", "space_group": "Pmmm", "property": "optical response and colour of a metal", "method": {"name": "r²SCAN", "program": "dft", "known_error": "In our tests on 21 metals, its reflectance near 633 nm missed the measured one by 4 percentage points in the median, but by 19 to 28 in copper, TiN and AuAl₂, and in an earlier test by 38 in VN."}, "notes": ["The spectrum is that of independent particles, without local fields or spin–orbit coupling. The free electrons' damping isn't calculated, but taken as 0.1 eV. The transitions between bands are smeared by 0.1 eV, and their lifetimes, which would smooth peaks and dips, are left out.", "A reflectance is a flat surface's at normal incidence, and the colour is that of its mirror reflection in daylight. They and ε are means over polarisations. The film is free-standing and has that mean ε, and the sunlight is AM1.5G. The sphere is far smaller than the wavelength, and a value for a range is a mean over photon energy.", "r²SCAN puts the filled d bands of Cu too high, so any transitions from them begin too low, in a true metal by some tenths of an eV.", "The lowest plasmon is taken as the first energy at which ε₁ rises through zero with an ε₂ under 2, or under 5 if that zero is sharp. The strongest peak of energy loss can lie far higher. Over 8 eV ε₁ often grazes zero, so the plasmon can be many eV wide, and another zero could have counted. Its energy hasn't been tested against measurement."], "caution": "The crystal's structure or ground state is in some doubt; see the notes after the results.", "structure": {"cell": {"a": 2.615, "b": 3.599, "c": 4.999}, "sites": [["Cu", "1a", 0, 0, 0], ["Cu", "2t", 0.5, 0.5, 0.2511], ["Si", "1c", 0, 0, 0.5]], "relaxed_in": "r²SCAN", "starting_structure": "a calculated one from the Alexandria database"}, "values": {"unscreened_plasma_energy_of_free_electrons_eV": 7.84, "least_unscreened_plasma_energy_over_polarisations_eV": 6.96, "polarisation_of_plasmon_and_onset": "along a", "lowest_plasmon_eV": 17.38, "interband_onset_eV": null, "reflectance_percent": {"450 nm": 61, "550 nm": 65, "633 nm": 67, "650 nm": 68}, "permittivity_at_633_nm": {"ε1": -12, "ε2": 15}, "interband_ε2": {"0.5 eV": 41, "0.75 eV": 46, "1 eV": 32, "1.25 eV": 22, "1.5 eV": 20, "2 eV": 14, "3 eV": 11, "5 eV": 6.9}, "plasmonic_quality_−ε1/ε2_at_633_nm": 0.78, "colour_CIELAB": {"L*": 85, "a*": 0, "b*": 3, "C*": 3}, "sunlight_absorbed_by_an_opaque_piece_percent": 26, "daylight_through_a_10_nm_film_percent": 27, "width_of_hyperbolic_range_eV": 0.0, "absorption_of_a_small_sphere_in_water_um2_per_um3": {"400 to 700 nm": 17, "700 to 1350 nm": 3.1}, "mean_interband_ε2_from_800_to_2500_nm": 32}, "ground_state": {"method": "r²SCAN", "program": "dft", "energy_above_hull_meV_per_atom": 93, "magnetic_order": "none"}, "notes_on_the_results": {"notes": ["The free electrons' plasma energy is 7.84 eV (8.3 along a, 8.2 along b and 7.0 along c). The plasmon is given for light polarised along a, where the crystal conducts best. That polarisation's ε₁ first rises through zero at 4.03 eV, but with an ε₂ of 6.2 that is too damped to count as a plasmon. The lowest zero that is sharp, or has little loss, is the plasmon at 17.38 eV.", "For light polarised along a, the ε₂ of the transitions between bands is already over 1 at 0.3 eV, the lowest energy that is looked at, so no onset is given. A clear window, in which it stays under 1 just above the plasmon, is looked for only where the plasmon lies under 5 eV.", "At 633 nm, by axis, ε is −23 + 14i along a, −8.1 + 12i along b and −4.1 + 18i along c. Depending on the polarisation, it reflects 81% along a, 62% along b and 57% along c, a contrast of 25 points by the unrounded values.", "The absorption of a small sphere of it in water has no strong, clear peak between 0.5 and 5 eV, but rises to 65 μm² per μm³ by 5 eV. The sphere's plasmon needs ε₁ near −3.5 and a small ε₂.", "From 4.83 eV to 5.28 eV, ε₁ is negative for one polarisation and positive for another, and that is the widest of several such stretches. But to count as hyperbolic it has to be larger in size than ε₂ in both, and no such range is 0.05 eV wide. Within that stretch it comes nearest at 5.04 eV, where ε is 0.80 + 7.3i along a, −1.7 + 7.0i along b and −0.79 + 6.8i along c.", "The remaining notes are on the crystal's structure and ground state.", "Another structure of this formula, one built by analogy in space group Pmmn, lies 81 meV per atom below the crystal."]}, "run_times": {"this_property": ["r²SCAN single point with independent-particle optics (4 atoms, 1,260 k-points, 630-point k-mesh for the optics, 48 bands, k·p interpolation between the k-points): 47 s on 4 vCPUs (AMD EPYC)."]}}